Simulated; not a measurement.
{"formula": "MgPdGa", "space_group": "Pnma", "property": "relaxed structure and formation energy", "method": {"name": "r²SCAN", "program": "dft", "known_error": "On alloys and other crystals with few anions or none in our tests, it missed measured formation enthalpies by 0.05 eV per atom and volumes by 1.5% on average. Its competing phases and elements may have used any of our builds. Put on one zero, their energies agreed within 0.13 meV per atom in nine of ten, but about one magnetic run in fifty ended in another state."}, "notes": ["A learned potential took the relaxation's first steps, and DFT finished it. No distortion of lower symmetry was looked for, except any that an order of spins or orbitals brings, so the crystal may be unstable against one.", "The hull is built from a list of measured and predicted phases of these elements, in the same method. Most of those were relaxed by a learned potential and then loosely by DFT, which in a few left the potential's cell as it was.", "In our tests the cohesive energies of 22 transition metals missed by 0.4 eV per atom on average, and a compound carries its elements' errors in proportion.", "The states at the Fermi level are averaged over about 0.1 eV.", "The formation energy is relative to hcp Mg, fcc Pd (ferromagnetic in r²SCAN, unlike the real metal; the moments lower that metal by about 10 meV per Pd atom) and α-Ga."], "values": {"formation_energy_eV_per_atom": -0.594, "energy_above_hull_meV_per_atom": 0, "cohesive_energy_eV_per_atom": 3.48, "band_gap_eV": 0.0, "states_at_fermi_level_per_eV_per_atom": 0.29, "unenhanced_sommerfeld_coefficient_mJ_per_K2_per_mol_of_atoms": 0.68, "density_g_per_cm3": 6.75, "volume_Å3_per_atom": 16.44, "magnetic_order": "none", "dimensions_of_bonding": 3, "is_polar": false, "nearest_neighbours_Å": {"Pd–Ga": 2.52, "Mg–Pd": 2.74}, "neighbours": {"Mg": "5 Pd (2 at 2.74, 2 at 2.80 and 1 at 2.87 Å), 4 Ga (1 at 2.80, 2 at 2.90 and 1 at 3.05 Å) and 4 Mg (2 at 3.30 and 2 at 3.33 Å)", "Pd": "4 Ga (1 at 2.52, 1 at 2.57 and 2 at 2.66 Å) and 5 Mg (2 at 2.74, 2 at 2.80 and 1 at 2.87 Å)", "Ga": "4 Pd (1 at 2.52, 1 at 2.57 and 2 at 2.66 Å), 2 Ga at 2.75 Å and 4 Mg (1 at 2.80, 2 at 2.90 and 1 at 3.05 Å)"}, "shortest_distances_of_other_pairs_Å": {"Pd–Pd": 3.21}, "lowest_mixture_of_other_formulas": [{"formula": "Mg2Pd2Ga3", "space_group": "C2/m", "share_of_atoms": 0.583, "formation_energy_eV_per_atom": -0.54, "structure_is_from": "Alexandria"}, {"formula": "Mg3Pd2Ga", "space_group": "Fd-3m", "share_of_atoms": 0.25, "formation_energy_eV_per_atom": -0.602, "structure_is_by_analogy": true}, {"formula": "MgPd2Ga", "space_group": "Fm-3m", "share_of_atoms": 0.167, "formation_energy_eV_per_atom": -0.71, "structure_is_from": "the Materials Project"}], "energy_above_that_mixture_meV_per_atom": -10}, "structure": {"cell": {"a": 5.84, "b": 4.175, "c": 8.09}, "sites": [["Mg", "4c", 0.0563, 0.25, 0.1553], ["Pd", "4c", 0.2633, 0.25, 0.833], ["Ga", "4c", 0.1488, 0.25, 0.5267]], "relaxed_in": "r²SCAN", "before_relaxation": {"source": "a guess, made by putting other elements into another crystal's structure, and relaxing or resizing it with learned potentials", "space_group": "Pnma", "cell": {"a": 6.079, "b": 4.114, "c": 8.011}, "sites": [["Mg", "4c", 0.0456, 0.25, 0.1648], ["Pd", "4c", 0.2652, 0.25, 0.845], ["Ga", "4c", 0.1525, 0.25, 0.5387]]}}, "notes_on_the_results": {"notes": ["Another structure of this formula, one from Alexandria in space group P-62m, lies 22 meV per atom above the crystal.", "No lower state came from starting with parallel spins."]}, "run_times": {"relaxation_and_ground_state": ["The learned potential PET-MAD, first guess at the structure, which DFT may not use (12 atoms): 21 s on 4 vCPUs (Intel Xeon).", "r²SCAN single point, 4 runs (12 atoms): from 11 s (180 k-points, light settings) to 28 s (180 k-points, spin-polarised, light settings) on 4 vCPUs (AMD EPYC), summing to 75 s.", "r²SCAN single point (12 atoms, 480 k-points): 10 s on 16 vCPUs (AMD EPYC).", "r²SCAN relaxation, 2 runs (12 atoms): 14 s (200 k-points, 6 steps) and 16 s (480 k-points, 5 steps) on 16 vCPUs (AMD EPYC).", "r²SCAN single point with band energies (12 atoms, 240 k-points, bands at 212 k-points): 12 s on 16 vCPUs (AMD EPYC).", "Together these used 20 vCPU-minutes."]}}